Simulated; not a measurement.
{"series": "Core levels of the products of the adsorption of the C2 hydrocarbons on Si(100)-(2×1), with one Cl on each dimer atom", "what_changes": "the order of the C–C bond", "about": "These values are gathered from the members' own records, and the series may have further members that aren't given here. A pair of members is compared in the methods that have both. The methods disagree on it if two put it in opposite orders, each by more than any stated margin, and it's otherwise too close to tell if one is within that margin. Signs are counted likewise. A percentage is null where the mean size is within the margin. Agreement between methods doesn't show that they're right.", "quantities": [{"quantity": "C 1s binding energy from the clean face's vacuum level, in eV", "methods_and_checks": ["Plane-wave PAW DFT in VASP 6.6.1, as the difference of total energies with and without a core hole, corrected on a surface for the hole's periodic images. Each functional takes the same structure, which r²SCAN+rVV10 in our DFT code relaxed, mostly from a learned potential's proposal. Each element's binding energies are tied to one measured line, so the functionals' agreement on their size shows little, and it's their changes between members that test them. The runs have a frozen core, and on our test molecules r²SCAN's 2p shifts of Al, Si, P and S were on average 6 to 7% larger than all-electron PySCF's, by up to 0.6 eV, and some metals' were off by as large a share or more. A small shift whose initial- and final-state parts nearly cancel can be off by a larger one. A member with unlike atoms of an element gives the sort that its note names. Unless the quantity names an element, that atom can be of another element from one member to the next, as the one that binds comes first. Outside metals each face has its own zero, its vacuum level, so a change of binding energy between faces includes that of their potentials, and spectra wouldn't show it as it stands. Members can differ in their site and coverage, and their own records have the known errors."], "members": [{"member": "C2H4", "note": "1s of C in C2H4, bonded to 2 H and C, and to Si of the surface", "r²SCAN": 289.5, "HSE06": 289.57, "PBEsol": 289.52}, {"member": "C2H2", "note": "1s of C in C2H2, bonded to H and C, and to Si of the surface", "r²SCAN": 289.15, "HSE06": 289.24, "PBEsol": 289.19}], "agreement": {"margin": 0.1, "all methods": {"on_each_member's_sign": {"agree": 2, "disagree": 0}, "on_each_pair's_order": {"agree": 1, "disagree": 0}}, "HSE06 against r²SCAN": {"on_each_member's_sign": {"agree": 2, "disagree": 0}, "on_each_pair's_order": {"agree": 1, "disagree": 0}, "mean_difference": 0.08, "mean_absolute_difference_as_percent_of_the_mean_size": 0.0, "mean_absolute_difference_in_changes_between_members_as_percent_of_their_mean_size": 5.7}, "PBEsol against r²SCAN": {"on_each_member's_sign": {"agree": 2, "disagree": 0}, "on_each_pair's_order": {"agree": 1, "disagree": 0}, "mean_difference": 0.03, "mean_absolute_difference_as_percent_of_the_mean_size": 0.0, "mean_absolute_difference_in_changes_between_members_as_percent_of_their_mean_size": 5.7}}}, {"quantity": "shift of the named atom's line from the free molecule's, in eV", "methods_and_checks": ["Plane-wave PAW DFT in VASP 6.6.1, as the difference of total energies with and without a core hole, corrected on a surface for the hole's periodic images. Each functional takes the same structure, which r²SCAN+rVV10 in our DFT code relaxed, mostly from a learned potential's proposal. Each element's binding energies are tied to one measured line, so the functionals' agreement on their size shows little, and it's their changes between members that test them. The runs have a frozen core, and on our test molecules r²SCAN's 2p shifts of Al, Si, P and S were on average 6 to 7% larger than all-electron PySCF's, by up to 0.6 eV, and some metals' were off by as large a share or more. A small shift whose initial- and final-state parts nearly cancel can be off by a larger one. A member with unlike atoms of an element gives the sort that its note names. Unless the quantity names an element, that atom can be of another element from one member to the next, as the one that binds comes first. Outside metals each face has its own zero, its vacuum level, so a change of binding energy between faces includes that of their potentials, and spectra wouldn't show it as it stands. Members can differ in their site and coverage, and their own records have the known errors."], "members": [{"member": "C2H4", "note": "1s of C in C2H4, bonded to 2 H and C, and to Si of the surface; counted from free C2H4's C bonded to 2 H and C", "r²SCAN": -1.33, "HSE06": -1.28, "PBEsol": -1.41}, {"member": "C2H2", "note": "1s of C in C2H2, bonded to H and C, and to Si of the surface; counted from free C2H2's C bonded to H and C", "r²SCAN": -2.21, "HSE06": -2.16, "PBEsol": -2.27}], "agreement": {"margin": 0.1, "all methods": {"on_each_member's_sign": {"agree": 2, "disagree": 0}, "on_each_pair's_order": {"agree": 1, "disagree": 0}}, "HSE06 against r²SCAN": {"on_each_member's_sign": {"agree": 2, "disagree": 0}, "on_each_pair's_order": {"agree": 1, "disagree": 0}, "mean_difference": 0.05, "mean_absolute_difference_as_percent_of_the_mean_size": 2.8, "mean_absolute_difference_in_changes_between_members_as_percent_of_their_mean_size": 0.0}, "PBEsol against r²SCAN": {"on_each_member's_sign": {"agree": 2, "disagree": 0}, "on_each_pair's_order": {"agree": 1, "disagree": 0}, "mean_difference": -0.07, "mean_absolute_difference_as_percent_of_the_mean_size": 4.0, "mean_absolute_difference_in_changes_between_members_as_percent_of_their_mean_size": 2.3}}}, {"quantity": "shift from the substrate's own line, of a surface atom that the species has changed, in eV", "methods_and_checks": ["Plane-wave PAW DFT in VASP 6.6.1, as the difference of total energies with and without a core hole, corrected on a surface for the hole's periodic images. Each functional takes the same structure, which r²SCAN+rVV10 in our DFT code relaxed, mostly from a learned potential's proposal. Each element's binding energies are tied to one measured line, so the functionals' agreement on their size shows little, and it's their changes between members that test them. The runs have a frozen core, and on our test molecules r²SCAN's 2p shifts of Al, Si, P and S were on average 6 to 7% larger than all-electron PySCF's, by up to 0.6 eV, and some metals' were off by as large a share or more. A small shift whose initial- and final-state parts nearly cancel can be off by a larger one. A member with unlike atoms of an element gives the sort that its note names. Unless the quantity names an element, that atom can be of another element from one member to the next, as the one that binds comes first. Outside metals each face has its own zero, its vacuum level, so a change of binding energy between faces includes that of their potentials, and spectra wouldn't show it as it stands. Members can differ in their site and coverage, and their own records have the known errors."], "members": [{"member": "C2H4", "note": "2p3/2 of surface Si bonded to Cl and 2 Si, and to C of the species", "r²SCAN": 0.92, "HSE06": 0.9, "PBEsol": 0.81}, {"member": "C2H2", "note": "2p3/2 of surface Si bonded to 3 Si, and to C of the species", "r²SCAN": 0.2, "HSE06": 0.19, "PBEsol": 0.16}], "agreement": {"margin": 0.1, "all methods": {"on_each_member's_sign": {"agree": 2, "disagree": 0}, "on_each_pair's_order": {"agree": 1, "disagree": 0}}, "HSE06 against r²SCAN": {"on_each_member's_sign": {"agree": 2, "disagree": 0}, "on_each_pair's_order": {"agree": 1, "disagree": 0}, "mean_difference": -0.015, "mean_absolute_difference_as_percent_of_the_mean_size": 2.7, "mean_absolute_difference_in_changes_between_members_as_percent_of_their_mean_size": 1.4}, "PBEsol against r²SCAN": {"on_each_member's_sign": {"agree": 2, "disagree": 0}, "on_each_pair's_order": {"agree": 1, "disagree": 0}, "mean_difference": -0.075, "mean_absolute_difference_as_percent_of_the_mean_size": 13.4, "mean_absolute_difference_in_changes_between_members_as_percent_of_their_mean_size": 9.7}}}]}